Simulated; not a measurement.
{"formula": "Ba4Ru3O10", "space_group": "Cmce", "property": "the elastic constants, and the bulk, shear and Young's moduli", "method": {"name": "small strains, starting from the crystal as relaxed in PBE", "program": "our DFT code", "run_in": "PBE", "as_run": ["Our DFT code strained the relaxed crystal, in PBE."], "in_general": "The cell is strained slightly along each independent direction, its atoms are relaxed, and the elastic constants are read from the stresses, in the ground state's own method and magnetic order. The moduli are Hill's means for a dense polycrystal at 0 K. They say how a perfect crystal gives at first, and nothing of when it yields or breaks. Our DFT code, VASP or ABINIT gives the forces and stresses, and our own scripts fit the constants to them. Outside our DFT code they also relax the atoms, and they correct VASP's stress for its cutoff."}, "notes": ["Our DFT code strained the relaxed crystal, in PBE."], "structure": {"cell": {"a": 5.808, "b": 13.323, "c": 13.228}, "sites": [["Ba", "8f", 0, 0.0361, 0.3609], ["Ba", "8f", 0, 0.2394, 0.1105], ["Ru", "4a", 0, 0, 0], ["Ru", "8f", 0, 0.1238, 0.8498], ["O", "8e", 0.25, 0.3776, 0.25], ["O", "8f", 0, 0.0352, 0.1519], ["O", "8f", 0, 0.2307, 0.3533], ["O", "16g", 0.2287, 0.1104, 0.9637]], "relaxed_in": "PBE", "starting_structure": "a calculated one from the Materials Project"}, "values": {"bulk_modulus_in_GPa": 98, "shear_modulus_in_GPa": 40, "Young's_modulus_in_GPa": 105}, "notes_on_the_results": {"notes": ["Elastic constants in GPa (atoms relaxed under strains of about 1%, x along a and y in the plane of a and b): C₁₁ = 162, C₁₂ = 72.7, C₁₃ = 62.4, C₂₂ = 166, C₂₃ = 76.6, C₃₃ = 136, C₄₄ = 46.6, C₅₅ = 33.3, C₆₆ = 36.3.", "A polycrystal, by Hill's mean: bulk modulus 97.9 GPa, shear modulus 39.6 GPa, Young's modulus 105 GPa, Poisson's ratio 0.32."]}, "run_times": {"this_calculation": ["Our DFT code, PBE relaxation in a fixed cell for the elastic constants, 7 runs (34 atoms, 500 k-points, spin-polarised): from 9.5 min (4 steps) to 87 min (9 steps) on 16 vCPUs, summing to 5.8 h.", "Our DFT code, PBE single point for the elastic constants (34 atoms, 500 k-points, spin-polarised): 5.1 min on 16 vCPUs (Intel Xeon).", "Together these used 94 vCPU-hours."]}}